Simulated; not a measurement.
{"formula": "Zn5Se4S", "space_group": "P3m1", "property": "electric field gradients and quadrupole couplings", "method": {"name": "r²SCAN", "program": "dft", "known_error": "In our tests on 74 crystals, 83 quadrupole couplings of various elements lay typically 10% from the measured ones, and within 25% four times in five, though small ones can be far off."}, "notes": ["The gradients are for atoms at rest. Vzz is the tensor's principal value of largest size. A coupling is the size of eQVzz/h, for the isotope's tabulated quadrupole moment Q (Stone, IAEA, INDC(NDS)-0833, 2021). A site's number counts its element's sites in the structure's order.", "The remaining notes are on the crystal's structure and ground state.", "The gap in r²SCAN is typically 20 to 30% too narrow, by our tests."], "values": {"sites": {"Zn1": {"Vzz_1e21_V_per_m2": 0.194, "asymmetry": 0.0, "Vzz_axis": "along c (towards a neighbouring Se)", "isotope": "67Zn", "quadrupole_coupling_size_MHz": 0.574, "highest_NQR_line_MHz": 0.172}, "Zn2": {"Vzz_1e21_V_per_m2": 0.21, "asymmetry": 0.0, "Vzz_axis": "along c (towards a neighbouring Se)", "isotope": "67Zn", "quadrupole_coupling_size_MHz": 0.632, "highest_NQR_line_MHz": 0.19}, "Zn3": {"Vzz_1e21_V_per_m2": 0.21, "asymmetry": 0.0, "Vzz_axis": "along c (towards a neighbouring Se)", "isotope": "67Zn", "quadrupole_coupling_size_MHz": 0.624, "highest_NQR_line_MHz": 0.187}, "Zn4": {"Vzz_1e21_V_per_m2": 0.188, "asymmetry": 0.0, "Vzz_axis": "along c (towards a neighbouring Se)", "isotope": "67Zn", "quadrupole_coupling_size_MHz": 0.555, "highest_NQR_line_MHz": 0.166}, "Zn5": {"Vzz_1e21_V_per_m2": 0.19, "asymmetry": 0.0, "Vzz_axis": "along c (towards a neighbouring Se)", "isotope": "67Zn", "quadrupole_coupling_size_MHz": 0.561, "highest_NQR_line_MHz": 0.168}, "Zn6": {"Vzz_1e21_V_per_m2": -0.82, "asymmetry": 0.0, "Vzz_axis": "along c (towards a neighbouring S)", "isotope": "67Zn", "quadrupole_coupling_size_MHz": 2.42, "highest_NQR_line_MHz": 0.727}, "Zn7": {"Vzz_1e21_V_per_m2": -0.83, "asymmetry": 0.0, "Vzz_axis": "along c (towards a neighbouring S)", "isotope": "67Zn", "quadrupole_coupling_size_MHz": 2.45, "highest_NQR_line_MHz": 0.736}, "Zn8": {"Vzz_1e21_V_per_m2": 0.187, "asymmetry": 0.0, "Vzz_axis": "along c (towards a neighbouring Se)", "isotope": "67Zn", "quadrupole_coupling_size_MHz": 0.552, "highest_NQR_line_MHz": 0.166}, "Zn9": {"Vzz_1e21_V_per_m2": 0.189, "asymmetry": 0.0, "Vzz_axis": "along c (towards a neighbouring Se)", "isotope": "67Zn", "quadrupole_coupling_size_MHz": 0.557, "highest_NQR_line_MHz": 0.167}, "Zn10": {"Vzz_1e21_V_per_m2": 0.2, "asymmetry": 0.0, "Vzz_axis": "along c (towards a neighbouring Se)", "isotope": "67Zn", "quadrupole_coupling_size_MHz": 0.589, "highest_NQR_line_MHz": 0.177}, "Se1": {"Vzz_1e21_V_per_m2": 1.73, "asymmetry": 0.0}, "Se2": {"Vzz_1e21_V_per_m2": 1.88, "asymmetry": 0.0}, "Se3": {"Vzz_1e21_V_per_m2": 1.77, "asymmetry": 0.0}, "Se4": {"Vzz_1e21_V_per_m2": 1.77, "asymmetry": 0.0}, "Se5": {"Vzz_1e21_V_per_m2": 1.61, "asymmetry": 0.0}, "Se6": {"Vzz_1e21_V_per_m2": 1.76, "asymmetry": 0.0}, "Se7": {"Vzz_1e21_V_per_m2": 1.77, "asymmetry": 0.0}, "Se8": {"Vzz_1e21_V_per_m2": 1.76, "asymmetry": 0.0}, "S1": {"Vzz_1e21_V_per_m2": -1.39, "asymmetry": 0.0, "isotope": "33S", "quadrupole_coupling_size_MHz": 2.33, "highest_NQR_line_MHz": 1.16}, "S2": {"Vzz_1e21_V_per_m2": -1.39, "asymmetry": 0.0, "isotope": "33S", "quadrupole_coupling_size_MHz": 2.34, "highest_NQR_line_MHz": 1.17}}}, "structure": {"cell": {"a": 3.962, "c": 32.532}, "sites": [["Zn", "1a", 0, 0, 0], ["Zn", "1a", 0, 0, 0.1954], ["Zn", "1a", 0, 0, 0.3905], ["Zn", "1a", 0, 0, 0.5936], ["Zn", "1a", 0, 0, 0.7967], ["Zn", "1b", "1/3", "2/3", 0.0934], ["Zn", "1b", "1/3", "2/3", 0.2888], ["Zn", "1b", "1/3", "2/3", 0.4921], ["Zn", "1b", "1/3", "2/3", 0.6952], ["Zn", "1b", "1/3", "2/3", 0.8982], ["Se", "1a", 0, 0, 0.1197], ["Se", "1a", 0, 0, 0.3151], ["Se", "1a", 0, 0, 0.5182], ["Se", "1a", 0, 0, 0.7213], ["Se", "1a", 0, 0, 0.9243], ["Se", "1b", "1/3", "2/3", 0.4166], ["Se", "1b", "1/3", "2/3", 0.6197], ["Se", "1b", "1/3", "2/3", 0.8228], ["S", "1b", "1/3", "2/3", 0.0215], ["S", "1b", "1/3", "2/3", 0.2169]], "relaxed_in": "r²SCAN", "starting_structure": "a calculated one from the Alexandria database"}, "ground_state": {"method": "r²SCAN", "program": "dft", "energy_above_hull_meV_per_atom": 12, "magnetic_order": "none"}, "run_times": {"this_property": ["r²SCAN single point with electric field gradients (20 atoms, 144 k-points): 19 s on 16 vCPUs (AMD EPYC)."]}}